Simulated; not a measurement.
{"formula": "Ca3BN3", "space_group": "P4/mmm", "property": "electric field gradients and quadrupole couplings", "method": {"name": "r²SCAN", "program": "dft", "known_error": "In our tests on 74 crystals, 83 quadrupole couplings of various elements lay typically 10% from the measured ones, and within 25% four times in five, though small ones can be far off."}, "notes": ["The gradients are for atoms at rest. Vzz is the tensor's principal value of largest size. A coupling is the size of eQVzz/h, for the isotope's tabulated quadrupole moment Q (Stone, IAEA, INDC(NDS)-0833, 2021). A site's number counts its element's sites in the structure's order."], "structure": {"cell": {"a": 3.547, "c": 8.108}, "sites": [["Ca", "1a", 0, 0, 0], ["Ca", "2h", 0.5, 0.5, 0.2771], ["B", "1b", 0, 0, 0.5], ["N", "1c", 0.5, 0.5, 0], ["N", "2g", 0, 0, 0.334]], "relaxed_in": "r²SCAN", "starting_structure": "a measured one from the Crystallography Open Database"}, "values": {"sites": {"Ca1": {"Vzz_1e21_V_per_m2": 7.38, "asymmetry": 0.0, "isotope": "43Ca", "quadrupole_coupling_size_MHz": 7.28, "highest_NQR_line_MHz": 1.56}, "Ca2": {"Vzz_1e21_V_per_m2": 0.56, "asymmetry": 0.0, "isotope": "43Ca", "quadrupole_coupling_size_MHz": 0.555, "highest_NQR_line_MHz": 0.119}, "B": {"Vzz_1e21_V_per_m2": -3.49, "asymmetry": 0.0, "Vzz_axis": "along c (towards a neighbouring N)", "isotope": "11B", "quadrupole_coupling_size_MHz": 3.43, "highest_NQR_line_MHz": 1.71}, "N1": {"Vzz_1e21_V_per_m2": -0.85, "asymmetry": 0.0, "isotope": "14N", "quadrupole_coupling_size_MHz": 0.42, "highest_NQR_line_MHz": 0.315}, "N2": {"Vzz_1e21_V_per_m2": -0.26, "asymmetry": 0.0, "isotope": "14N", "quadrupole_coupling_size_MHz": 0.129, "highest_NQR_line_MHz": 0.097}}}, "ground_state": {"method": "r²SCAN", "program": "dft", "energy_above_hull_meV_per_atom": 0, "magnetic_order": "none"}, "notes_on_the_results": {"notes": ["By Löwdin's projections, B's p orbital along the axis of Vzz holds 0.81 electrons, and the two across it 0.69 each on average. These counts move charge from anions to cations, so they compare only between sites with like neighbours, and to about 0.03 electron. So small an imbalance says little about the gradient.", "The remaining notes are on the crystal's structure and ground state.", "At its size, the gap in r²SCAN is typically 20 to 40% too narrow, by our tests, and can be under half the real one."]}, "run_times": {"this_property": ["r²SCAN single point with electric field gradients (7 atoms, 384 k-points): 3 s on 4 vCPUs (AMD EPYC).", "r²SCAN single point (7 atoms, 384 k-points): 3 s on 4 vCPUs (AMD EPYC).", "Together these used 24 vCPU-seconds."]}}